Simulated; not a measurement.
{"title": "H₂O breaking the last Si–N back bond of (*N)Si(OH)₃, with a neighbouring group of the surface as the proton's relay, on β-Si₃N₄(0001) with 6.0 OH and 6.0 NH per nm² (after 2 H₂O)", "sort": "cleavage of the last back bond", "process": "chemical etching, by neutral molecules or atoms in a vacuum, with no ions, light or solvent", "equation": "(*N)Si(OH)₃ + H₂O(g) → *NH + Si(OH)₄(g)", "notation": "A star marks an atom that is bound to the rest of the solid, a dot a dangling bond, and (g) one molecule or atom in the gas.", "surface": "β-Si₃N₄(0001) with 6.0 OH and 6.0 NH per nm². The surface had already been through (*N)₂(*NH)Si(OH) + H₂O(g) → (*N)₂Si(OH)₂···*NH₂. Then came (*N)₂Si(OH)₂ + H₂O(g) → (*N)Si(OH)₃ + *NH. Each earlier step gave the lowest such product that a search found, whatever its barrier.", "molecules": ["H₂O, water"], "series": [{"series": "A molecule breaks one of a surface atom's bonds (the etchant: H₂O; the surface: β-Si₃N₄(0001) with 6.0 OH and 6.0 NH per nm²; the site: 1; the bond: to *N (a back bond); the atom's end groups: (OH)₃; the atom's bonds to the solid: 1; the earlier steps: 2 × H₂O)", "what_changes": "the proton's relay", "here": "a group of the surface"}, {"series": "A molecule breaks one of a surface atom's bonds (the etchant: H₂O; the proton's relay: a group of the surface; the atom's end groups: (OH)₃; the atom's bonds to the solid: 1; the earlier steps: 2 × H₂O; the kind of bond: one to the solid)", "what_changes": "the surface and its site", "here": "β-Si₃N₄(0001) with 6.0 OH and 6.0 NH per nm²; site 1; (*N)Si(OH)₃; bond to *N (a back bond)"}, {"series": "A molecule breaks one of a surface atom's bonds (the etchant: H₂O; the proton's relay: a group of the surface; the surface: β-Si₃N₄(0001) with 6.0 OH and 6.0 NH per nm²; the site: 1; the atom's end groups at first: (OH); the kind of bond: one to the solid; the earlier steps' gas: H₂O)", "what_changes": "the number of earlier steps on that atom, and where an atom has unlike bonds the one that breaks", "here": "2, (*N)Si(OH)₃, bond to *N (a back bond)"}], "method": {"slab": "The slab was cut from the bulk crystal, with five atomic planes. Its lowest layers are held at the bulk's places, and their cut bonds are capped with H. Its top was annealed with the learned potential PET-MAD-S 1.6, and r²SCAN+rVV10 then chose among several forms. For this record DFT relaxed all but the 60 held atoms of the slab's 156 (Si₄₅N₆₀H₄₀O₁₁), in a periodic cell of 13.16 by 13.16 Å at 120° (1.50 nm²) that is 25 Å high. The cell's sides and the held atoms' places were set beforehand, with our DFT code, another plane-wave PAW code.", "dft": "Plane-wave PAW DFT in VASP 6.6.1, with a cutoff of 500 eV, the Γ point alone, Gaussian smearing of 0.01 eV and a dipole correction. Each gas is one molecule in a box, at the same cutoff. The PAW datasets are VASP's H_GW, N_GW_new, O_GW_new and Si, whose projectors are applied in real space on slabs. Structures were converged on r²SCAN+rVV10's own forces, to 0.03 eV/Å unless a doubt says otherwise, by our optimiser, in which a learned potential only chooses the next point. Each energy is then a single point from a fresh start, with its total moment held at a whole number. Where a closed shell on a slab had orbitals that polarise easily, or a narrow gap, a start with opposed moments was tried too, and a triplet if that won, if the gap was narrow or, in r²SCAN+rVV10, if one atom had filled and empty levels close together. A molecule with a small gap was tried at other total moments. Other methods began from r²SCAN+rVV10's moments, and on a slab kept an open shell's total. The lowest state is given, and that search can miss a lower one. The values in HSE06-D3(BJ), rev-vdW-DF2 and RPBE are such single points on r²SCAN+rVV10's structures, and not those methods' own minima or saddles. RPBE has no dispersion term, so can put a state that dispersion binds, as it does a large adsorbed molecule, far too high. Short launches in RPBE start each run, seed its spins, and print the charges of r²SCAN+rVV10's orbitals, which they then hold still. Their energies and forces, of which VASP can warn, aren't used. HSE06's exact exchange is on VASP's coarser grid (PRECFOCK = Fast), which by an estimate puts about 1% of such cases off by 0.02 to 0.05 eV, or over 10% of a small value.", "search": "Paths were searched with the potential PET-MAD (PET-MAD-S 1.6, learned from r²SCAN without spin), with D3(BJ) added. From 4 choices of reacting atoms it relaxed 184 poses with the bonds half made, tried to climb from 29 of them to saddles, and drove the bonds from 16 other starts, and found 5 paths, repeats included. 5 of the lowest paths were then tried in DFT. The record gives one that runs downhill from the gas if there is one, and otherwise the lowest, preferring those without side reactions. Each saddle has a negative curvature in DFT, and was followed down on both sides. A lower path, or another reaction altogether, may exist. Any barrier between the gas and the path's start wasn't searched for in DFT. Beside those counts, a second search from 40 new starts, with another learned potential, offered DFT two further paths. The lowest product was also sought by a second search, from new starts. Paths were only sought at the bonds that have a relay nearby, but products at any of the site's like bonds. DFT also relaxed 3 adsorbed forms that an earlier search had met on this surface, for this step or another. That gave the adsorbed complex.", "clusters": "A value “on a cluster” is the slab's in HSE06-D3(BJ), plus the named method's less HSE06-D3(BJ)'s on H16N2O4Si4, which is cut from each structure around the reacting atoms, with H on its 9 cut bonds. A gas is its own cluster. Those runs are PySCF's, all-electron and scalar-relativistic (X2C), with density fitting and no counterpoise correction. The functionals are in x2c-TZVPPall with added diffuse functions, and the VV10 and rVV10 terms are evaluated on densities that were converged without them. CCSD(T) is on restricted Hartree–Fock orbitals in x2c-TZVPPall, with a frozen core, and without the empty natural orbitals that MP2 and HSE06 hardly fill. MP2 adds those orbitals and the step to x2c-QZVPPall with diffuse functions, without extrapolating. Whatever the cluster leaves out, such as most of a molecule's binding by dispersion, stays the hybrid's. As a test of the cut, the change from r²SCAN+rVV10 to HSE06-D3(BJ) in the reaction energy differs by 0.07 eV between cluster and slab, or 25% of that value. In six steps of deposition, ωB97M-V's values on a cluster lay a mean 0.07 eV (6%) from its values on the whole slab in our DFT code, mostly binding more, and 0.19 eV (25%) for one adsorption.", "zero_point_terms": "They are harmonic, from the vibrations of 17 atoms at and around the reacting bonds, with all the others held. DFT's are from central differences of 0.03 Å, which soften the turning of an X–H, so that a free H₂'s or HF's reads up to about 200i cm⁻¹. "}, "known_errors": ["Where 17 saddles from the same search were set against experiments, mostly for small molecules on silicon and metals, r²SCAN+rVV10's energy from the gas was off by 0.38 eV on average (70% of their mean size), and too low in 16. Against seven measured activation energies of eliminations from silanes, halodisilanes and germanes in the gas, r²SCAN+rVV10 with zero-point terms was off by 0.18 eV on average (8%), and missed our mark on the changes between like reactions (0.28 eV off, or about 100% of their mean size). On those molecules ωB97M-V (7%) and CCSD(T) (5%) met our marks. The highest step of one atom's removal didn't predict the measured activation energies of eight whole etches of Si and SiO₂, and missed our mark. Three of those, all by halogens or their atoms, had a stage for which no path to a stable product was found, and the other five were off by 0.8 eV on average (about 80%). These checks, and any counts of repeated searches, are from calculations in our DFT code, another code. The quickest 26 of 28 steps that were searched afresh in both codes had the same sort of outcome, though in one a search found only a part of the path. Their r²SCAN+rVV10 barriers and other energies differed by a mean 0.018 eV (under 2%), and by at most 0.05 eV but for two reaction energies (0.13 and 0.28 eV), whose searches probably found different products. The other 2 weren't compared.", "In a random 44 steps with a whole barrier, a harder search from another seed moved that by a mean 0.04 eV (3%), and lowered no highest saddle by over 0.05 eV, but in two it found only a barrier 0.3 or 0.5 eV (5 or 48%) higher. Of 11 with no barrier, it gave a saddle in one. ", "Energies are electronic ones, extrapolated to no smearing, with no zero-point, thermal or entropy terms and no spin–orbit coupling. They hold for this slab and coverage, and the slab's size wasn't varied for this case.", "A surface that earlier steps prepared may not be in its lowest form. "], "reacting_bonds": {"mechanism_searched": "The reacting Si atom gains OH, and the N atom from which it parts gains H. The proton goes by way of a neighbouring group of the surface, which takes it and gives up one of its own.", "site_and_mechanism": "by a relay", "bonds_to_form": ["Si85–O157", "N99–H158", "N94–H132"], "bonds_to_break": ["O157–H158", "N99–H132", "Si85–N94"]}, "outcome": "Three saddles were found on the path.", "values": [{"quantity": "barrier", "definition": "The energy of saddle 1 less that of the adsorbed complex. It's the path's largest rise from a minimum to a later saddle. The path itself starts 0.16 eV above the latter, and no barrier between those two was calculated.", "eV": {"r²SCAN+rVV10": 1.89, "CCSD(T) on a cluster": null, "HSE06-D3(BJ)": 1.94, "rev-vdW-DF2": 1.78, "RPBE": 1.87, "ωB97M-V on a cluster": null}, "agreement": "The slab's 3 methods with dispersion span 0.16 eV, or 8% of r²SCAN+rVV10's value.", "zero_point_term_to_add_eV": {"r²SCAN+rVV10": -0.07}}, {"quantity": "saddle's energy from the gas"}, {"quantity": "reverse barrier", "definition": "The energy of saddle 1 less that of the path's end. It's the largest such rise on the way back from the path's end.", "eV": {"r²SCAN+rVV10": 1.83, "CCSD(T) on a cluster": 2.03, "HSE06-D3(BJ)": 1.88, "rev-vdW-DF2": 1.71, "RPBE": 2.35, "ωB97M-V on a cluster": 2.0}, "agreement": "The slab's 3 methods with dispersion span 0.17 eV, or 9% of r²SCAN+rVV10's value.", "zero_point_term_to_add_eV": {"r²SCAN+rVV10": 0.0}}, {"quantity": "adsorption energy", "definition": "The energy of the adsorbed complex less that of the reactants apart. It's negative where the gas binds, before it reacts. Only places near the reacting sites were searched.", "eV": {"r²SCAN+rVV10": -0.84, "CCSD(T) on a cluster": null, "HSE06-D3(BJ)": -0.76, "rev-vdW-DF2": -0.76, "RPBE": -0.26, "ωB97M-V on a cluster": null}, "agreement": "The slab's 3 methods with dispersion agree on the sign, and span 0.08 eV, or 10% of r²SCAN+rVV10's value. RPBE, without dispersion, has the same sign as r²SCAN+rVV10.", "zero_point_term_to_add_eV": {"r²SCAN+rVV10": 0.14}}, {"quantity": "reaction energy", "definition": "The energy of the products apart less that of the reactants apart. It's negative where the step releases energy. The surface after was relaxed from this path's end, and may not be in its lowest form.", "eV": {"r²SCAN+rVV10": 0.27, "CCSD(T) on a cluster": 0.33, "HSE06-D3(BJ)": 0.36, "rev-vdW-DF2": 0.3, "RPBE": -0.47, "ωB97M-V on a cluster": 0.35}, "agreement": "The slab's 3 methods with dispersion agree on the sign, and span 0.09 eV, or 33% of r²SCAN+rVV10's value. RPBE, without dispersion, has the opposite sign to r²SCAN+rVV10.", "zero_point_term_to_add_eV": {"r²SCAN+rVV10": 0.02}}, {"quantity": "reaction energy to the lowest product found", "definition": "The same equation's energy, to the lowest product of a separate search over sites and conformers, which a learned potential proposed and DFT relaxed. No path to that product was calculated. This case's series take this value. Its route or site: by a relay. In it N94 is bonded to H128, Si91 and Si88; N104 is bonded to H158, Si91 and Si68; H128 is bonded to N94; H158 is bonded to N104.", "eV": {"r²SCAN+rVV10": -0.04, "HSE06-D3(BJ)": 0.04, "rev-vdW-DF2": -0.02, "RPBE": -0.74}, "agreement": "The slab's 3 methods with dispersion disagree on the sign, and span 0.08 eV. RPBE, without dispersion, has the same sign as r²SCAN+rVV10."}, {"quantity": "reaction energy before anything leaves", "definition": "The energy of the path's end less that of the reactants apart.", "eV": {"r²SCAN+rVV10": -0.78, "CCSD(T) on a cluster": -0.7, "HSE06-D3(BJ)": -0.69, "rev-vdW-DF2": -0.69, "RPBE": -0.74, "ωB97M-V on a cluster": -0.71}, "agreement": "The slab's 3 methods with dispersion agree on the sign, and span 0.09 eV, or 12% of r²SCAN+rVV10's value. RPBE, without dispersion, has the same sign as r²SCAN+rVV10.", "zero_point_term_to_add_eV": {"r²SCAN+rVV10": 0.08}}, {"quantity": "desorption energy of what leaves", "definition": "The energy of the products apart less that of the path's end. It includes the surface's relaxation afterwards, and no barrier to it was searched for. In r²SCAN+rVV10 its surface after the step lies 0.31 eV above the lowest product found, so a better way to the gas may need up to that much less.", "eV": {"CCSD(T) on a cluster": 1.03, "rev-vdW-DF2": 0.98, "RPBE": 0.27}, "zero_point_term_to_add_eV": {"r²SCAN+rVV10": -0.06}}], "notes": ["CCSD(T) on a cluster gave no energy for the adsorbed complex. That calculation wasn't run.", "ωB97M-V on a cluster gave no energy for the adsorbed complex. That calculation wasn't run."], "states": {"about": "All of these are r²SCAN+rVV10's, unless a key names another method. An atom's number is its place in the cell, and a bonded neighbour is any atom within about 1.3 times the sum of the covalent radii, which at a saddle can be a mere contact. Energies count from the surface before the step, with any arriving gas far away. An imaginary wavenumber is from DFT's curvature along a direction that the optimiser's model gave, so its size is roughly a lower limit. Stiff vibrations are the harmonic ones above 1300 cm⁻¹, of the atoms around the reacting bonds alone. A slab's gap and edges are those of the whole thin slab at its k-points, surface states and underside included, so they aren't the material's own. Where a molecule has no bound empty level, its LUMO is a state of its box. The dipole is the whole cell's, and is positive where its positive end is on top. Bader's charges are from VASP's smooth valence density, in basins that critic2 found, and in tests lay up to 0.23 e from those of our DFT code (about 6% of Si's, and 10% of H's). ", "in_order": [{"state": "the surface before the step", "is": "a minimum", "lengths_Å": {"N94–H132": 2.67, "N99–H132": 1.01, "Si85–N94": 1.75}, "stiff_vibrations_per_cm": [1547, 3519, 3613, 3651, 3773, 3808], "bonded_neighbours_Å": {"Si85": "O154 1.62, O133 1.62, O151 1.65, N94 1.75", "N94": "Si91 1.74, Si85 1.75, Si88 1.75", "N99": "H132 1.01, H152 1.01, Si72 1.70", "H132": "N99 1.01"}, "bader_charges_e": {"Si85": 3.18, "N94": -2.31, "N99": -1.7, "H132": 0.46}, "gap_eV": {"r²SCAN+rVV10": 4.64, "HSE06-D3(BJ)": 5.03}, "band_edges_from_the_vacuum_eV": {"r²SCAN+rVV10": {"highest_filled": -6.48, "lowest_empty": -1.83}, "HSE06-D3(BJ)": {"highest_filled": -7.11, "lowest_empty": -2.09}}, "dipole_e_Å": -1.09}, {"state": "the arriving gas", "is": "a molecule of H₂O", "lengths_Å": {"O157–H158": 0.96}, "stiff_vibrations_per_cm": [1629, 3778, 3882], "bonded_neighbours_Å": {"O157": "H158 0.96, H159 0.96", "H158": "O157 0.96"}, "bader_charges_e": {"O157": -1.25, "H158": 0.62}, "homo_lumo_gap_eV": {"r²SCAN+rVV10": 7.19, "HSE06-D3(BJ)": 7.95}}, {"state": "the adsorbed complex", "is": "a minimum off the path, the lowest that was found with the gas whole, which may lie at another site", "energy_eV": -0.84, "lengths_Å": {"O157–H158": 0.99, "H158–O140": 1.75, "O157–H150": 1.77}, "bonded_neighbours_Å": {"O140": "H143 1.02, Si89 1.64", "H150": "O147 0.98", "O157": "H159 0.96, H158 0.99", "H158": "O157 0.99"}, "bader_charges_e": {"O140": -1.5, "H150": 0.7, "O157": -1.32, "H158": 0.68, "sum over the atoms from the gas": 0.03}, "gap_eV": {"r²SCAN+rVV10": 4.64, "HSE06-D3(BJ)": 5.03}, "dipole_e_Å": -0.91}, {"state": "the path's start", "is": "a minimum", "energy_eV": -0.68, "lengths_Å": {"Si85–O157": 3.53, "N99–H158": 3.37, "N94–H132": 2.61, "O157–H158": 0.97, "N99–H132": 1.01, "Si85–N94": 1.74}}, {"state": "saddle 1", "is": "a saddle", "lengths_Å": {"Si85–O157": 1.81, "N99–H158": 1.17, "N94–H132": 1.91, "O157–H158": 1.33, "N99–H132": 1.04, "Si85–N94": 1.87}, "angles_deg": {"H158–O157–Si85": 106, "N94–Si85–O157": 102, "O157–H158–N99": 151, "H132–N99–H158": 95, "N99–H132–N94": 152, "Si85–N94–H132": 93}, "imaginary_wavenumber_per_cm": 597, "bonded_neighbours_Å": {"Si85": "O133 1.66, O151 1.70, O154 1.76, O157 1.81, N94 1.87", "N94": "Si91 1.74, Si88 1.78, Si85 1.87", "H132": "N99 1.04", "O157": "H159 0.97, Si85 1.81", "H158": "N99 1.17"}, "bader_charges_e": {"Si85": 3.19, "N94": -2.28, "N99": -1.68, "H132": 0.48, "O157": -1.38, "H158": 0.59}, "gap_eV": {"r²SCAN+rVV10": 4.64, "HSE06-D3(BJ)": 5.01}, "dipole_e_Å": -1.15}, {"state": "intermediate 1", "is": "a minimum", "energy_eV": 0.23, "lengths_Å": {"Si85–O157": 1.75, "N99–H158": 1.03, "N94–H132": 1.82, "O157–H158": 2.86, "Si85–N94": 1.89}}, {"state": "saddle 2", "is": "a saddle", "energy_eV": 0.5, "lengths_Å": {"Si85–O157": 1.74, "N99–H158": 1.02, "N94–H132": 1.3, "O157–H158": 2.9, "N99–H132": 1.34, "Si85–N94": 1.96}, "angles_deg": {"H158–O157–Si85": 76, "N94–Si85–O157": 84, "O157–H158–N99": 71, "H132–N99–H158": 103, "N99–H132–N94": 163, "Si85–N94–H132": 94}, "imaginary_wavenumber_per_cm": 1138, "bonded_neighbours_Å": {"Si85": "O133 1.66, O151 1.67, O157 1.74, O154 1.76, N94 1.96", "N94": "H132 1.30, Si91 1.76, Si88 1.81, Si85 1.96", "N99": "H152 1.02, H158 1.02, H132 1.34, Si72 1.76", "H132": "N94 1.30, N99 1.34", "O157": "H159 0.96, Si85 1.74", "H158": "N99 1.02"}, "bader_charges_e": {"Si85": 3.19, "N94": -2.15, "N99": -1.62, "H132": 0.49, "O157": -1.41, "H158": 0.49}, "gap_eV": {"r²SCAN+rVV10": 4.64, "HSE06-D3(BJ)": 5.05}, "dipole_e_Å": -0.84}, {"state": "intermediate 2", "is": "a minimum", "energy_eV": 0.22, "lengths_Å": {"Si85–O157": 1.73, "N99–H158": 1.02, "N94–H132": 1.02, "O157–H158": 3.07, "N99–H132": 2.02, "Si85–N94": 2.01}}, {"state": "saddle 3", "is": "a saddle", "energy_eV": 0.27, "lengths_Å": {"Si85–O157": 1.71, "N99–H158": 1.02, "N94–H132": 1.03, "O157–H158": 3.11, "N99–H132": 1.96, "Si85–N94": 2.22}, "angles_deg": {"H158–O157–Si85": 76, "N94–Si85–O157": 78, "O157–H158–N99": 72, "H132–N99–H158": 100, "N99–H132–N94": 140, "Si85–N94–H132": 95}, "stiff_vibrations_per_cm": [1572, 3306, 3477, 3532, 3671, 3774, 3822, 3829], "bonded_neighbours_Å": {"Si85": "O133 1.65, O151 1.66, O157 1.71, O154 1.72, N94 2.22", "N94": "H132 1.03, Si91 1.77, Si88 1.79, Si85 2.22", "N99": "H152 1.02, H158 1.02, Si72 1.71", "H132": "N94 1.03", "O157": "H159 0.96, Si85 1.71", "H158": "N99 1.02"}, "bader_charges_e": {"Si85": 3.17, "N94": -2.04, "N99": -1.67, "H132": 0.5, "O157": -1.43, "H158": 0.48}, "gap_eV": {"r²SCAN+rVV10": 4.64, "HSE06-D3(BJ)": 5.04}, "dipole_e_Å": -0.75}, {"state": "the path's end", "is": "a minimum", "energy_eV": -0.78, "lengths_Å": {"Si85–O157": 1.64, "N99–H158": 1.01, "N94–H132": 1.01, "O157–H158": 3.99, "N99–H132": 2.13, "Si85–N94": 3.38}, "stiff_vibrations_per_cm": [1558, 3339, 3464, 3520, 3548, 3820, 3826, 3862], "bonded_neighbours_Å": {"Si85": "O133 1.61, O151 1.63, O157 1.64, O154 1.65", "N94": "H132 1.01, Si91 1.70, Si88 1.72", "N99": "H158 1.01, H152 1.02, Si72 1.71", "H132": "N94 1.01", "O157": "H159 0.96, Si85 1.64", "H158": "N99 1.01"}, "bader_charges_e": {"Si85": 3.22, "N94": -2.03, "N99": -1.67, "H132": 0.48, "O157": -1.45, "H158": 0.47}, "gap_eV": {"r²SCAN+rVV10": 4.56, "HSE06-D3(BJ)": 5.05}, "dipole_e_Å": -0.41}, {"state": "the surface after the step", "is": "a minimum", "lengths_Å": {"N99–H158": 1.01, "N94–H132": 1.01, "N99–H132": 2.11}, "stiff_vibrations_per_cm": [1560, 3466, 3500, 3554], "bonded_neighbours_Å": {"N94": "H132 1.01, Si91 1.71, Si88 1.71", "N99": "H158 1.01, H152 1.02, Si72 1.72", "H132": "N94 1.01", "H158": "N99 1.01"}, "bader_charges_e": {"N94": -2.03, "N99": -1.64, "H132": 0.48, "H158": 0.46}, "gap_eV": {"r²SCAN+rVV10": 4.64, "HSE06-D3(BJ)": 5.05}, "band_edges_from_the_vacuum_eV": {"r²SCAN+rVV10": {"highest_filled": -5.9, "lowest_empty": -1.26}, "HSE06-D3(BJ)": {"highest_filled": -6.52, "lowest_empty": -1.48}}, "dipole_e_Å": -0.62}, {"state": "the leaving gas", "is": "a molecule of SiH₄O₄", "lengths_Å": {"Si85–O157": 1.63}, "stiff_vibrations_per_cm": [3851, 3855, 3859, 3863], "bonded_neighbours_Å": {"Si85": "O157 1.63, O133 1.63, O154 1.63, O151 1.63", "O157": "H159 0.96, Si85 1.63"}, "bader_charges_e": {"Si85": 3.23, "O157": -1.45}, "homo_lumo_gap_eV": {"r²SCAN+rVV10": 7.22, "HSE06-D3(BJ)": 7.95}}]}, "structures": {"about": "Positions in Å of the reacting groups and the atoms that hold them, with the vacuum along +z. The minima and saddles are r²SCAN+rVV10's. The slab is periodic in its plane, so two bonded atoms may be printed a cell apart.", "the path's start": "Si72 -1.18 2.39 11.55; Si85 2.02 3.03 15.03; Si88 3.94 4.06 13.07; Si91 1.18 5.23 13.08; N94 2.24 3.94 13.56; N99 -0.31 2.32 13.02; H132 -0.25 3.14 13.61; O133 0.55 3.16 15.71; H136 0.16 4.05 15.64; O151 2.29 1.46 14.74; H152 0.51 1.73 13.11; H153 1.63 0.82 15.15; O154 3.18 3.62 16.05; H156 3.34 3.13 16.86; O157 0.51 -0.05 15.84; H158 -0.37 0.34 15.75; H159 0.44 -0.94 15.44", "saddle 1": "Si72 -1.23 2.39 11.52; Si85 1.88 3.12 15.23; Si88 3.83 4.05 13.09; Si91 1.16 5.29 13.13; N94 2.11 3.90 13.55; N99 -0.04 2.18 12.78; H132 0.61 2.98 12.81; O133 0.35 3.46 15.79; H136 0.12 4.40 15.72; O151 3.27 2.19 15.47; H152 0.59 1.49 12.32; H153 3.88 2.61 16.09; O154 2.66 4.40 16.14; H156 2.07 5.00 16.61; O157 1.10 1.54 14.81; H158 0.22 1.81 13.86; H159 1.69 0.81 14.59", "saddle 2": "Si72 -1.15 2.41 11.54; Si85 2.07 3.10 15.25; Si88 3.82 4.04 13.02; Si91 1.12 5.29 13.09; N94 2.07 3.85 13.43; N99 -0.05 2.41 12.92; H132 1.10 3.08 13.01; O133 0.54 2.85 15.84; H136 0.23 3.56 16.40; O151 3.50 2.64 16.00; H152 0.33 1.49 13.13; H153 3.80 3.29 16.64; O154 2.30 4.71 15.93; H156 1.55 5.30 15.77; O157 2.08 1.57 14.42; H158 -0.53 2.67 13.79; H159 2.13 0.86 15.06", "saddle 3": "Si72 -1.16 2.40 11.57; Si85 2.06 3.11 15.50; Si88 3.90 4.06 13.03; Si91 1.12 5.30 13.07; N94 2.17 3.93 13.45; N99 -0.16 2.41 12.95; H132 1.65 3.15 13.02; O133 0.47 2.93 15.87; H136 0.07 3.69 16.30; O151 3.22 2.56 16.55; H152 0.17 1.50 13.28; H153 3.45 3.19 17.24; O154 2.34 4.74 15.97; H156 1.62 5.33 15.70; O157 2.22 1.70 14.55; H158 -0.56 2.85 13.77; H159 2.34 0.94 15.14", "the path's end": "Si72 -1.15 2.40 11.58; Si85 2.01 3.00 16.55; Si88 3.92 4.05 13.05; Si91 1.14 5.21 13.03; N94 2.23 3.95 13.32; N99 -0.15 2.36 12.97; H132 1.77 3.07 13.52; O133 0.49 3.29 16.10; H136 0.31 4.03 15.48; O151 1.98 2.30 18.02; H152 0.32 1.46 13.09; H153 1.13 2.31 18.47; O154 2.92 4.38 16.53; H156 2.50 5.17 16.87; O157 2.87 1.98 15.58; H158 -0.68 2.53 13.82; H159 3.02 1.13 16.00"}, "notes_on_the_results": {"doubts": ["The crystal's own narrow channels run straight through the slab, to its held back. Its lowest empty level lies at its back."]}, "run_times": ["search for the lowest product with the learned potential PET-MAD and D3(BJ), 5 runs (153 to 159 atoms): 366 to 979 s each on 16 vCPUs (AMD EPYC, Intel Xeon).", "relaxations with the learned potential PET-MAD and D3(BJ) (156 atoms): 1,252 s on 8 vCPUs (AMD EPYC).", "search for the step's paths with the learned potential PET-MAD and D3(BJ) (159 atoms): 12,454 s on 16 vCPUs (Intel Xeon).", "starts for a second search with the learned potential PET-MAD and D3(BJ) (159 atoms): 885 s on 8 vCPUs (AMD EPYC).", "searches for saddles and their ends with a learned potential, and not DFT (159 atoms): 261 s on one shared H100.", "single points on a second search's paths with the learned potential PET-MAD and D3(BJ) (159 atoms): 486 s on 4 vCPUs (AMD EPYC).", "first guesses at the step's saddles with the learned potential PET-MAD and D3(BJ) (159 atoms): 617 s on 16 vCPUs (AMD EPYC).", "relaxations with a learned potential, and not DFT (150 atoms): 30 s on one shared H100.", "checks of the proposed structures with the learned potential PET-MAD and D3(BJ) (159 atoms): 64 s on 8 vCPUs (AMD EPYC).", "single points of a molecule or a capped cluster in HSE06-D3(BJ), ωB97M-V, r²SCAN+rVV10, in a triple-zeta basis, in PySCF, 8 runs (3 to 26 atoms): 12 to 283 s each on 8 vCPUs (AMD EPYC).", "CCSD(T) of a molecule or a capped cluster in a triple-zeta basis, with MP2 in a quadruple-zeta one, in PySCF, 5 runs (23 to 26 atoms): 1,335 to 2,248 s each on 16 vCPUs (AMD EPYC).", "CCSD(T) of a molecule or a capped cluster in a triple-zeta basis, with MP2 in a quadruple-zeta one, in PySCF, 3 runs (3 to 17 atoms): 6 to 135 s each on 8 vCPUs (AMD EPYC)."]}